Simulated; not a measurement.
{"formula": "SiO2", "space_group": "I-42d", "property": "point defect", "of": {"defect": "interstitial Li"}, "method": {"name": "r²SCAN supercell at one k-point, searched from several starting structures in PBEsol, corrected for its size, and set against HSE06's band edges", "program": "VASP 6.6.1, with our DFT code for the band edges and the permittivity, and pydefect 0.10.1 for the correction", "known_error": "This sort of defect wasn't checked systematically, but donors' levels deeper than 0.1 eV were 0.4 eV from measured ones on average, and anion vacancies' 0.6 eV; formation energies were 0.5 eV off for Schottky and Frenkel pairs, nearly all in halides, and a like calculation of neutral oxygen vacancies was 0.8 eV off."}, "notes": ["Charges from +1 to −1 were calculated, in a supercell of 48 atoms whose images lie 9.9 Å apart. There, at one mean-value k-point, away from Γ, VASP relaxed seven defect structures with PBEsol, and then, with r²SCAN, the best at each charge that the defect held. A relaxation stops, often at its first step in the second functional, once it is predicted to gain under 4 meV more in the first or 8 meV in the second, and that gain is counted. One that runs out of steps may have up to 50 meV left. The size correction (after Kumagai and Oba) uses a static permittivity of 3.7 to 3.9 by axis.", "The remaining notes are on the crystal's structure and ground state.", "A real form can lie above another if it is made at high pressure or temperature. DFT can also misrank two forms, as r²SCAN puts rutile above anatase, and hcp Co above bcc.", "The gap in r²SCAN is typically 20 to 30% too narrow, by our tests."], "caution": "Some of these results are doubtful; see the notes after them.", "structure": {"cell": {"a": 4.951, "c": 7.315}, "sites": [["Si", "4a", 0, 0, 0], ["O", "8d", 0.0972, 0.25, 0.125]], "relaxed_in": "r²SCAN", "starting_structure": "a calculated one from the Materials Project"}, "values": {"host_band_gap_eV": 7.71, "stable_charges": [1, 0], "further_charges_may_be_stable": true, "transition_levels": [{"charges": "+1/0", "above_valence_band_eV": null, "below_conduction_band_eV": null}], "formation_energy_with_fermi_level_at_valence_band_top_eV": {"+1": -3.95, "0": null}, "formation_energy_with_fermi_level_in_mid_gap_eV": -0.09, "growth_for_these_energies": {"favours_the_defect": "most", "chemical_potentials_from_elements_at_0_K_eV": {"Li": -1.44}, "in_equilibrium_with": ["elemental Si", "solid Li₂Si₃O₇ from the Materials Project"]}, "unpaired_electrons": {"+1": 0, "0": 1}}, "ground_state": {"method": "r²SCAN", "program": "our DFT code", "energy_above_hull_meV_per_atom": 6, "magnetic_order": "none"}, "notes_on_the_results": {"notes": ["Aligned by the mean electrostatic potential, HSE06's valence-band top lies 0.89 eV below r²SCAN's, and its conduction-band bottom 0.27 eV above r²SCAN's, whose gap is 6.55 eV with the supercell's settings. Unless it is said below, a deep level stays put while those edges move, so its depth changes by that edge's shift.", "It isn't known whether the defect can turn negative.", "At a charge of +1, it has 4 O at 2.16 to 2.49 Å. At a charge of 0 the defect has the localised electron. 31% of its orbital is on one Si, with 44% in all on two O nearby. The Si's 4 bonds to O, of 1.60 to 1.63 Å, lengthen by between 0.06 and 0.17 Å. At one O, the angle between its two bonds closes from 142° to 102°.", "From its element at 0 K, whatever else that would form, it costs 1.44 eV less.", "The following capture's numbers are only for information, and aren't settled, since the energy of one of its two charges isn't. At a charge of 0 the defect can capture a hole from the valence-band top, which frees 6.07 eV. The atoms then move, by 4.8 amu^½ Å in mass-weighted distance, and give 3.35 eV to phonons, so the emission peaks at 2.72 eV. Of that relaxation, 0.42 eV is the correction for the cell's size, mostly for the ions' polarisation beyond it. The motion and its forces are only those within the cell. By the forces that set off that motion, the phonons' mean energy is 70 meV, and so the Huang–Rhys factor is 48. That makes the band 1.14 eV wide at half its height in the cold, and 1.22 eV at 300 K. The two states' parabolas cross 0.55 eV up, which is the classical barrier to capture without light. Any error in HSE06's gap passes into these energies.", "At a charge of 0 the electron is loosely trapped. In our tests such ones came out up to 1.1 eV deeper than in HSE06, so that charge's energy and levels aren't settled.", "These numbers aren't settled, and are only for information. With the Fermi level at the valence-band top, the formation energy came out at 2.12 eV at a charge of 0. A localised carrier's energy is from an orbital of the distorted cell without it, and moves with its band edge from r²SCAN to HSE06. Counted from the valence-band top, the runs put the level (+1/0) at 6.07 eV.", "O₂ is taken as no richer than at 1000 K and 1 bar, and all else is at 0 K. With the Fermi level less than 3.95 eV above the valence-band top its energy is below zero, so it would form until it had pushed the Fermi level back.", "Only the nearest neighbours are listed, so longer bonds may be left out. HSE06 often makes so wide a gap too narrow, by a few tenths of an eV or, in the widest, by over 2 eV, so levels may lie further from one edge or both than is given, and one just inside the true gap may be missed. The edges' error also passes into the formation energies of charged states, and of those with a shallow or localised carrier.", "The remaining notes are on the crystal's structure and ground state.", "The crystal lies 6 meV per atom above another structure of this formula, a measured one (COD 9005017) in space group P3_221."]}, "run_times": {"this_property": ["Our DFT code, r²SCAN single point (6 atoms, 5×5×5 k-mesh): 5 s on 4 vCPUs (AMD EPYC).", "Our DFT code, HSE06 single point (6 atoms, 75 k-points): 6 s on 16 vCPUs (AMD EPYC).", "Our DFT code, r²SCAN single point with band energies (6 atoms, 6×6×6 k-mesh, bands at 4 k-points): 5 s on 4 vCPUs (AMD EPYC).", "Our DFT code, r²SCAN DFPT Γ-point phonons, permittivity and Born charges with their ground state (6 atoms, 5×5×5 k-mesh, further k-points of its own for the field's response): 15 s on 4 vCPUs (AMD EPYC).", "pydefect, finite-size charge corrections, 14 runs: 2 to 3 s each on 4 vCPUs (AMD EPYC), summing to 29 s.", "Its runs, timed or not, include those on the perfect crystal, and any on an element, but not those behind its hull of competing phases."]}}